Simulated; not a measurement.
{"formula": "CuScTe2", "space_group": "C2/m", "property": "relaxed structure and formation energy", "method": {"name": "r²SCAN+rVV10", "program": "dft", "known_error": "On compounds with a large volume per atom in our tests, it missed measured formation enthalpies by 0.06 eV per atom and volumes by 1.7% on average. Its competing phases and elements may have used any of our builds. Put on one zero, their energies agreed within 0.13 meV per atom in nine of ten, but about one magnetic run in fifty ended in another state."}, "notes": ["A learned potential took the relaxation's first steps, and DFT finished it. No distortion of lower symmetry was looked for, except any that an order of spins or orbitals brings, so the crystal may be unstable against one.", "The values with spin–orbit coupling rest on a further run, with no atom moved. All the others leave it out.", "The hull is built from a list of measured and predicted phases of these elements, in the same method. Most of those were relaxed by a learned potential and then loosely by DFT, which in a few left the potential's cell as it was.", "In our tests the cohesive energies of 22 transition metals missed by 0.4 eV per atom on average, and a compound carries its elements' errors in proportion.", "A label such as Te1 counts that element's sites, in the structure's order.", "The formation energy is relative to fcc Cu, hcp Sc (ferromagnetic in r²SCAN+rVV10, unlike the real metal; the moments lower that metal by about 40 meV per Sc atom) and trigonal Te.", "Its two gaps alone don't show whether spin–orbit coupling has inverted the bands.", "r²SCAN+rVV10 puts Cu's and Ag's filled d levels too high, so such a compound's gap is typically 0.6 to 1.1 eV too narrow, and can close.", "With spin–orbit coupling a gap in r²SCAN+rVV10 is usually too narrow, unless the bands are inverted, so it needn't be nearer the real one than the gap without."], "caution": "Some of these results are doubtful; see the notes after them.", "structure": {"cell": {"a": 15.099, "b": 4.141, "c": 7.174, "beta": 116.93}, "sites": [["Cu", "4i", 0.0642, 0, 0.4122], ["Sc", "4i", 0.2606, 0, 0.2764], ["Te", "4i", 0.1276, 0, 0.8107], ["Te", "4i", 0.3795, 0, 0.7236]], "relaxed_in": "r²SCAN+rVV10", "before_relaxation": {"source": "a calculated one, made by putting other elements into a structure from the Materials Project or the Crystallography Open Database and relaxing it with the learned potential PET-OMat", "space_group": "C2/m", "cell": {"a": 15.271, "b": 4.176, "c": 7.219, "beta": 117.27}, "sites": [["Cu", "4i", 0.0673, 0, 0.411], ["Sc", "4i", 0.2632, 0, 0.2806], ["Te", "4i", 0.1266, 0, 0.8102], ["Te", "4i", 0.3778, 0, 0.728]]}}, "values": {"formation_energy_eV_per_atom": -0.911, "energy_above_hull_meV_per_atom": 14, "cohesive_energy_eV_per_atom": 4.25, "band_gap_eV": 0.3, "gap_is_direct": false, "least_direct_gap_eV": 0.44, "density_g_per_cm3": 6.04, "volume_Å3_per_atom": 25.0, "magnetic_order": "none", "formation_energy_with_spin_orbit_eV_per_atom": -0.902, "band_gap_with_spin_orbit_eV": 0.1, "least_direct_gap_with_spin_orbit_eV": 0.24, "dimensions_of_bonding": 3, "is_polar": false, "nearest_neighbours_Å": {"Cu–Te": 2.57, "Sc–Te": 2.88}, "neighbours": {"Cu": "4 Te (1 at 2.57, 2 at 2.59 and 1 at 2.60 Å), 1 Cu at 2.75 Å and 2 Sc at 3.31 Å [CuTe₄ tetrahedron, angles 103 to 116°]", "Sc": "6 Te at 2.88 to 3.02 Å and 2 Cu at 3.31 Å [ScTe₆ octahedron, angles 83 to 96°]", "Te1": "2 Cu at 2.57 and 2.60 Å (64° apart) and 3 Sc (2 at 2.91 and 1 at 3.02 Å)", "Te2": "2 Cu at 2.59 Å (106° apart) and 3 Sc (1 at 2.88 and 2 at 2.96 Å)"}, "shortest_distances_of_other_pairs_Å": {"Sc–Sc": 3.95}, "lowest_mixture_of_other_formulas": [{"formula": "Sc2Te3", "space_group": "Fddd", "share_of_atoms": 0.625, "formation_energy_eV_per_atom": -1.442, "structure_is_from": "the Materials Project"}, {"formula": "Cu7Te4", "space_group": "P-3m1", "share_of_atoms": 0.344, "formation_energy_eV_per_atom": -0.071, "structure_is_from": "OQMD"}, {"formula": "Cu", "share_of_atoms": 0.031}], "energy_above_that_mixture_meV_per_atom": 14}, "notes_on_the_results": {"notes": ["With a gap as narrow as this crystal's, r²SCAN+rVV10 can put the wrong valley lowest, as it does in Ge.", "Through its 4 Te, Cu shares edges with 1 Cu and 3 Sc, and corners with 2 Cu (Cu–Te–Cu 106°) and 6 Sc. Through its 6 Te, Sc shares edges with 3 Cu and 6 Sc, and corners with 6 Cu.", "Another structure of this formula, one built by analogy with a form of AgScS₂, in space group R3m, lies 6 meV per atom below the crystal. That structure has a formation energy of −0.917 eV per atom and 26.0 Å³ per atom, and is listed with 4 atoms in its primitive cell. On its own mesh of k-points, that structure's gap is 0.2 eV in r²SCAN+rVV10 (a full calculation, which looks between those k-points, may find it up to 1 eV narrower, or closed).", "The relaxed crystal is itself among the listed phases, one built by analogy with a form of CuScSe₂.", "No moments survive from a start with parallel spins.", "The band gap is indirect, from Γ to the zone-boundary point k = (0.5, 0.5, −0.5). The least direct gap lies at Γ. Here k is in the reciprocal axes of the conventional cell."]}, "run_times": {"relaxation_and_ground_state": ["r²SCAN+rVV10 single point, 5 runs (8 atoms): from 5 s (60 k-points, light settings) to 13 s (60 k-points, spin-polarised, light settings) on 4 vCPUs, summing to 45 s.", "r²SCAN+rVV10 relaxation (8 atoms, 96 k-points, 6 steps): 6 s on 16 vCPUs (AMD EPYC).", "r²SCAN+rVV10 single point with band energies (8 atoms, 135 k-points, bands at 204 k-points): 41 s on 4 vCPUs (Intel Xeon Platinum 8488C).", "r²SCAN+rVV10 single point with band energies (8 atoms, 135 k-points, bands at 27 k-points): 4 s on 16 vCPUs (AMD EPYC).", "r²SCAN+rVV10+SOC single point with band energies (8 atoms, 60 k-points, bands at 11 k-points): 24 s on 4 vCPUs (Intel Xeon Platinum 8488C).", "r²SCAN+rVV10+SOC single point with band energies (8 atoms, 60 k-points, with a search for the band edges over many further k-points): 32 s on 16 vCPUs (Intel Xeon).", "Together these used 19 vCPU-minutes."]}}